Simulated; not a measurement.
{"formula": "PuSbO4(OH)2", "space_group": "P-1", "property": "relaxed structure and formation energy", "method": {"name": "r²SCAN", "program": "dft", "known_error": "On compounds of Pa to Cm in our tests, with or without rVV10, it missed over 50 measured formation enthalpies by 0.07 to 0.08 eV per atom and 147 volumes by 2.2% on average."}, "notes": ["A learned potential took the relaxation's first steps, and DFT finished it. No distortion of lower symmetry was looked for, except any that an order of spins or orbitals brings, so the crystal may be unstable against one.", "The values with spin–orbit coupling rest on a further run, with no atom moved and the spins started along c. All the others leave it out. With Pa to Cm we haven't tested the coupling's effect on the formation energy against measurement, and it can differ much between functionals and between programs.", "The hull is built from a list of measured and predicted phases of these elements, in the same method. Most of those were relaxed by a learned potential and then loosely by DFT, which in a few left the potential's cell as it was.", "In our tests the cohesive energies of Th to Cm missed by up to 1 eV per atom.", "The density takes Pu's mass number as 244.", "The formation energy leaves out zero-point energy, which matters with so much hydrogen.", "A label such as O1 counts that element's sites, in the structure's order.", "Our list of phases has no other structure of this formula, so none was compared.", "A partly filled 5f shell has several states in r²SCAN, and a calculation can end in one that is up to 0.1 eV per atom above the lowest, with another gap and another ranking of the magnetic orders.", "The moments on plutonium are the spins alone, without the orbital moment, which opposes the spin and is usually as large or larger. The real moments on plutonium, and their order, may be quite different, or they may vanish.", "Plutonium has no stable isotope, so this crystal is radioactive.", "r²SCAN can choose the wrong magnetic order, or give one to a crystal that really has none."], "values": {"formation_energy_eV_per_atom": -1.846, "energy_above_hull_meV_per_atom": 50, "cohesive_energy_eV_per_atom": 4.6, "band_gap_eV": 0.94, "gap_is_direct": false, "least_direct_gap_eV": 1.11, "density_g_per_cm3": 6.95, "volume_Å3_per_atom": 11.08, "magnetic_order": "ferromagnetic", "kind_of_order_is_decided_in_this_method": true, "net_moment_μB_per_formula_unit": 3.0, "formation_energy_with_spin_orbit_eV_per_atom": -1.873, "band_gap_with_spin_orbit_eV": 0.88, "dimensions_of_bonding": 3, "is_polar": false, "nearest_neighbours_Å": {"O–H": 0.98, "Sb–O": 1.96, "Pu–O": 2.06}, "neighbours": {"Pu": "6 O (2 at 2.06, 2 at 2.07 and 2 at 2.36 Å) [PuO₆ octahedron, uneven bonds, angles 85 to 95°]", "Sb": "6 O (2 at 1.96, 2 at 1.98 and 2 at 2.02 Å) [SbO₆ octahedron]", "O1": "1 Sb at 1.96 Å and 1 Pu at 2.07 Å", "O2": "1 Sb at 1.98 Å and 1 Pu at 2.06 Å", "O3": "1 H at 0.98 Å, 1 Sb at 2.02 Å and 1 Pu at 2.36 Å", "H": "1 O at 0.98 Å, facing 1 O at 2.08 Å (O–H···O 138°)"}, "shortest_distances_of_other_pairs_Å": {"Pu–Sb": 3.74}, "lowest_mixture_of_other_formulas": [{"formula": "PuSbO5", "space_group": "C2/c", "share_of_atoms": 0.7, "formation_energy_eV_per_atom": -2.261, "structure_is_by_analogy": true}, {"formula": "H2O", "space_group": "Cmc2_1", "share_of_atoms": 0.3, "formation_energy_eV_per_atom": -1.045, "structure_is_from": "the Materials Project"}], "energy_above_that_mixture_meV_per_atom": 50}, "structure": {"cell": {"a": 4.934, "b": 5.047, "c": 5.655, "alpha": 63.77, "beta": 89.66, "gamma": 64.3}, "sites": [["Pu", "1a", 0, 0, 0], ["Sb", "1f", 0.5, 0, 0.5], ["O", "2i", 0.125, 0.1351, 0.2608], ["O", "2i", 0.2585, 0.1525, 0.738], ["O", "2i", 0.4401, 0.4699, 0.2656], ["H", "2i", 0.3725, 0.5136, 0.7132]], "relaxed_in": "r²SCAN", "before_relaxation": {"source": "a calculated one from the Alexandria database", "space_group": "P-1", "cell": {"a": 5.029, "b": 5.149, "c": 5.708, "alpha": 63.3, "beta": 89.71, "gamma": 64.75}, "sites": [["Pu", "1a", 0, 0, 0], ["Sb", "1f", 0.5, 0, 0.5], ["O", "2i", 0.1303, 0.1265, 0.2584], ["O", "2i", 0.259, 0.1454, 0.7402], ["O", "2i", 0.4315, 0.473, 0.2636], ["H", "2i", 0.3841, 0.5086, 0.7138]]}}, "notes_on_the_results": {"notes": ["Through its 6 O, Pu shares corners with 6 Sb. Through its 6 O, Sb shares corners with 6 Pu.", "The formation energy is relative to distorted δ-Pu (not its usual form, antiferromagnetic in r²SCAN, unlike the real metal), rhombohedral Sb, O₂ molecules and H₂ molecules.", "The band gap is indirect, from the zone-boundary point k = (0.5, 0.5, 0) to the zone-boundary point k = (0, 0, 0.5). Both edges of the gap belong to the majority spin. The least direct gap within one spin lies at the zone-boundary point k = (0, 0, 0.5). r²SCAN puts the filled 5f levels of plutonium too high and the empty ones too low, so the real gap may be much wider than r²SCAN's, as it was by 1.5 to 2 eV in our tests of three dioxides. Here k is in the reciprocal axes of the conventional cell."]}, "run_times": {"relaxation_and_ground_state": ["The learned potential PET-OMat, first guess at the structure, which DFT may not use (10 atoms): 8 s on 4 vCPUs (Intel Xeon).", "r²SCAN single point, 2 runs (10 atoms): 33 s (180 k-points, light settings) and 47 s (80 k-points, spin-polarised) on 4 vCPUs (Intel Xeon).", "r²SCAN single point, 26 runs (spin-polarised): from 9 s (10 atoms, 180 k-points, light settings) to 2.5 min (40 atoms, 48 k-points, light settings) on 16 vCPUs, summing to 16 min.", "r²SCAN relaxation (10 atoms, 180 k-points, spin-polarised, 9 steps): 1.9 min on 16 vCPUs (Intel Xeon).", "r²SCAN single point with band energies, 4 runs (10 atoms, spin-polarised): from 25 s (5×5×5 k-mesh, bands at 18 k-points) to 76 s (8×8×8 k-mesh, bands at 81 k-points) on 16 vCPUs, summing to 3.2 min.", "r²SCAN+SOC single point with band energies (10 atoms, 5×5×5 k-mesh, bands at 18 k-points): 83 s on 16 vCPUs (Intel Xeon).", "Together these used 6.2 vCPU-hours."]}}